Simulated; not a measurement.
{"formula": "Ni3AuO", "space_group": "Pm-3m", "property": "relaxed structure and formation energy", "method": {"name": "r²SCAN", "program": "dft", "known_error": "On magnetic metals in our tests, it missed measured formation enthalpies by 0.08 eV per atom and volumes by 2% on average. Its competing phases and elements may have used any of our builds. Put on one zero, their energies agreed within 0.13 meV per atom in nine of ten, but about one magnetic run in fifty ended in another state."}, "notes": ["A learned potential took the relaxation's first steps, and DFT finished it. No distortion of lower symmetry was looked for, except any that an order of spins or orbitals brings, so the crystal may be unstable against one.", "The values with spin–orbit coupling rest on a further run, with no atom moved and the spins started along c. All the others leave it out.", "The hull is built from a list of measured and predicted phases of these elements, in the same method. Most of those were relaxed by a learned potential and then loosely by DFT, which in a few left the potential's cell as it was.", "In our tests the cohesive energies of 22 transition metals missed by 0.4 eV per atom on average, and a compound carries its elements' errors in proportion.", "The states at the Fermi level are averaged over about 0.1 eV.", "The formation energy is relative to ferromagnetic fcc Ni, fcc Au and O₂ molecules.", "Our list of phases has no other structure of this formula, so none was compared.", "r²SCAN can give a metal moments that are too large, or that the real one lacks, and can choose the wrong order."], "caution": "Some of these results are doubtful; see the notes after them.", "structure": {"cell": {"a": 3.864}, "sites": [["Ni", "3c", 0, 0.5, 0.5], ["Au", "1a", 0, 0, 0], ["O", "1b", 0.5, 0.5, 0.5]], "relaxed_in": "r²SCAN", "before_relaxation": {"source": "a calculated one from the Alexandria database", "space_group": "Pm-3m", "cell": {"a": 3.965}, "sites": [["Ni", "3c", 0, 0.5, 0.5], ["Au", "1a", 0, 0, 0], ["O", "1b", 0.5, 0.5, 0.5]]}}, "values": {"formation_energy_eV_per_atom": -0.258, "energy_above_hull_meV_per_atom": 209, "cohesive_energy_eV_per_atom": 4.3, "band_gap_eV": 0.0, "states_at_fermi_level_per_eV_per_atom": 0.57, "unenhanced_sommerfeld_coefficient_mJ_per_K2_per_mol_of_atoms": 1.35, "density_g_per_cm3": 11.19, "volume_Å3_per_atom": 11.54, "magnetic_order": "antiferromagnetic", "kind_of_order_is_decided_in_this_method": true, "net_moment_μB_per_formula_unit": 0.0, "formation_energy_with_spin_orbit_eV_per_atom": -0.264, "band_gap_with_spin_orbit_eV": 0.0, "states_at_fermi_level_with_spin_orbit_per_eV_per_atom": 0.59, "dimensions_of_bonding": 3, "is_polar": false, "nearest_neighbours_Å": {"Ni–O": 1.93, "Ni–Au": 2.73}, "neighbours": {"Ni": "2 O at 1.93 Å (180° apart), 8 Ni at 2.73 Å and 4 Au at 2.73 Å", "Au": "12 Ni at 2.73 Å [cuboctahedron]", "O": "6 Ni at 1.93 Å [ONi₆ octahedron]"}, "shortest_distances_of_other_pairs_Å": {"Au–Au": 3.86}, "lowest_mixture_of_other_formulas": [{"formula": "NiO", "space_group": "Fm-3m", "share_of_atoms": 0.4, "formation_energy_eV_per_atom": -1.167, "structure_is_from": "the Materials Project"}, {"formula": "Ni", "share_of_atoms": 0.4}, {"formula": "Au", "share_of_atoms": 0.2}], "energy_above_that_mixture_meV_per_atom": 209}, "notes_on_the_results": {"notes": ["In its magnetic order, a distortion strains the crystal by up to 1.6%, which is averaged out in the structure that is given."]}, "run_times": {"relaxation_and_ground_state": ["The learned potential PET-OMat, first guess at the structure, which DFT may not use (5 atoms): 9 s on 4 vCPUs (AMD EPYC).", "r²SCAN single point, 14 runs: from 4 s (5 atoms, 9×9×9 k-mesh, light settings) to 50 s (10 atoms, 432 k-points, spin-polarised, light settings) on 4 vCPUs, summing to 3.0 min.", "r²SCAN single point (10 atoms, 9×9×9 k-mesh, spin-polarised): 8 s on 16 vCPUs (Intel Xeon).", "r²SCAN relaxation, 3 runs (5 atoms, 686 k-points, spin-polarised, 5 steps): 9 to 17 s each on 4 vCPUs, summing to 37 s.", "r²SCAN relaxation, 2 runs (10 atoms, spin-polarised, 8 steps): 16 s (7×7×7 k-mesh) and 28 s (384 k-points) on 16 vCPUs (Intel Xeon).", "r²SCAN single point with band energies (10 atoms, 9×9×9 k-mesh, bands at 189 k-points, spin-polarised): 11 s on 16 vCPUs (AMD EPYC).", "r²SCAN single point with density of states (10 atoms, 196 k-points, 1,568-point k-mesh for the density of states, spin-polarised): 15 s on 16 vCPUs (Intel Xeon).", "r²SCAN+SOC single point with density of states (10 atoms, 196 k-points, 1,568-point k-mesh for the density of states): 86 s on 16 vCPUs (Intel Xeon).", "Together these used 59 vCPU-minutes."]}}